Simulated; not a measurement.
{"formula": "CaPd4Ge2", "space_group": "P4_2/mnm", "property": "orbital make-up of the electronic states", "method": {"name": "r²SCAN, with Löwdin's projections of the states", "program": "our DFT code", "known_error": "In our tests on 61 crystals, our DFT code and VASP agreed within 0.05 eV on a centre and 1 point on a share nine times in ten, but another choice of orbitals often changes a share by 10 to 60% of itself, and typically moves a centre by 0.1 eV, or by 0.3 for an early metal's d and 0.7 for a metal's p."}, "notes": ["Our DFT code projects the states on free atoms' orbitals, made orthogonal by Löwdin's method, and our own script averages over energy, so counts and shares are approximate.", "A shell's centre is the mean energy of the middle 80% of its filled states, over all its element's atoms, and its marks are the means around their 10% and 90% points. Its count includes its share of the bonds, so a formally empty shell has one too.", "Energies are from the Fermi level, and states are counted down to −12 eV, or −17 for Ge 4s and Ge 4p. A shell may have gaps between its marks, so its centre is a mean and needn't be a level. Weight in a distant band can pull a mark far out, and the centre too.", "Densities of states are of both spins, and are converged to about 5%, except beside narrow peaks and in dips. Those at the Fermi level are averaged over about 0.1 eV, so beside a steep edge they take in its tail.", "The rest of the states lies in shells that aren't named, such as most elements' outer s, or in no orbital, as between the atoms. Most metals' empty p shells aren't projected on, so their neighbours' counts and shares take in part of that weight.", "The empty d shell of Ca is projected on for the shares, and not for the counts.", "The d shell of Ca is wide enough to take in part of the neighbours' states, so its weight at the Fermi level can be too high."], "structure": {"cell": {"a": 7.904, "c": 3.849}, "sites": [["Ca", "2a", 0, 0, 0], ["Pd", "8i", 0.1721, 0.5766, 0], ["Ge", "4f", 0.274, 0.274, 0]], "relaxed_in": "r²SCAN", "starting_structure": "a calculated one from the Open Quantum Materials Database"}, "values": {"filled_shells": {"Pd 4d": {"electrons_per_atom": 9.3, "centre_eV": -3.3, "lower_mark_eV": -5.1, "upper_mark_eV": -1.6}, "Ge 4s": {"electrons_per_atom": 1.5, "centre_eV": -9.2, "lower_mark_eV": -10.3, "upper_mark_eV": -2.4}, "Ge 4p": {"electrons_per_atom": 2.9, "centre_eV": -3.69, "lower_mark_eV": -5.7, "upper_mark_eV": -0.6}}, "states_at_the_fermi_level_per_eV_per_atom": 0.53, "mean_states_per_eV_per_atom_in_ranges_from_the_fermi_level": {"−1.5 to 0 eV": 0.45, "−0.3 to 0 eV": 0.39, "0 to 0.3 eV": 0.46, "0 to 1.5 eV": 0.44}, "shares_at_the_fermi_level_percent": {"Pd 4d": 39, "Ge 4p": 36, "Ca 3d": 10, "Ge 4s": 4, "the rest": 11}, "states_at_the_fermi_level_per_eV_per_atom_of_its_element": {"Ca 3d": 0.38, "Pd 4d": 0.36, "Ge 4s": 0.079, "Ge 4p": 0.66}}, "ground_state": {"method": "r²SCAN", "program": "our DFT code", "energy_above_hull_meV_per_atom": 8, "magnetic_order": "none"}, "notes_on_the_results": {"notes": ["Within 1.5 eV of the Fermi level the density of states, per eV and atom and averaged over about 0.1 eV, is highest (0.72) at the lower end of that range. Within 1.5 eV of the Fermi level it is lowest (0.32) at −0.25 eV."]}, "run_times": {"this_property": ["Our DFT code, r²SCAN single point with density of states, 2 runs (14 atoms, 225 k-points, 1,377-point k-mesh for the density of states): 32 to 35 s each on 16 vCPUs (AMD EPYC).", "Of these, the runs added for the analysis of the shells (methods run: r²SCAN) used 8.5 vCPU-minutes.", "Of these, the runs added for the analysis of the Fermi level (methods run: r²SCAN) used 9.3 vCPU-minutes.", "A calculation may also rest on runs that weren't added for it."]}}